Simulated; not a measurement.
{"step": "HfCpNCl* → HfCpN* + Cl*", "abbreviations": {"Cp": "cyclopentadienyl, C5H5"}, "face": "HfN(100)", "about": "Part of a network of reactions for the thermal atomic layer deposition of HfN on itself. The slab was cut from the crystal at rev-vdW-DF2's lattice (a = 4.529 Å), and is 6.9 Å thick, with its lowest 50% of atoms held and Hf and N outermost. In rev-vdW-DF2 it had the lowest surface energy of 6 endings with the film's own formula, of 6 low-index faces that aren't polar, each in its smallest cell. In rev-vdW-DF2's tests of this slab with Cl, CO and an adatom, a finer k-mesh than the energies' moved an energy of adsorption by up to 0.02 eV (1.1%), a wider cell (where the site was the same) by 0.01 eV (0.6%), and more held layers by 0.07 eV (3.0%), where the percentages are of those energies' mean size. Its low work function can bring the program's warning of density in the vacuum, but 7.5 Å more vacuum moved the energies of NH₃, NH₂ and Br by at most 0.001 eV (0.1% of their binding). Vibrations are taken on a rigid slab, so by the reduced mass the stretch of a bond to one of its N, other than H's, can be a quarter or more too low.", "method": "Plane-wave PAW DFT in our DFT code. rev-vdW-DF2 made the structures and vibrations, from starts that learned potentials proposed, and r²SCAN+rVV10, optB88-vdW and RPBE are single points on those structures. optB88-vdW is close kin to rev-vdW-DF2, so their agreement shows little, and RPBE has no dispersion, so it binds large fragments too weakly. A star marks what is adsorbed. Each fragment is alone in its cell on a clean face, where a film that grows is crowded and rough. Energies are electronic, with no zero-point energy unless they say so. The slab is Hf40N40, with its lowest 40 atoms held, in a cell of 1.03 nm² by 25 Å, with a dipole correction. Its k-mesh is 2×2 shifted for structures and 3×3 for energies, which are extrapolated from a Gaussian smearing of 0.2 eV. Each energy had a search for lower electronic states. rev-vdW-DF2's also tested for a magnet, and the other methods have spin only where it found one. Wavenumbers are with the slab held still, so by the reduced mass the stretch of a bond to one of its atoms is too low, by up to about half where that atom is much the lighter. Reactants and products are each at their lowest found, and apart, from runs that aren't among those timed here. Atoms count as bonded within 1.22 times the sum of their covalent radii plus 0.1 Å, and hollows of different stacking aren't told apart.", "search": "The learned potential PET-MAD began 18 scans and 40 guesses with the bonds half made, and refined the lowest, which it also tried at 24 other places. Another learned potential climbed from 32 copies of the lowest tops. DFT tried 3 of the lowest paths, and a lower one may exist. Moves between sites and conformers are taken to be faster than the step. One calculator jumped between all these structures, which is the likely cause of any warning on its trajectory's energy.", "known_errors": ["Against 15 barriers of small molecules on Ru, Rh, Ir and NiAl, derived from measurements (three are those of functionals that match molecular beams, one of them RPBE), the mean absolute error was 0.41 eV (46% of the mean size) in rev-vdW-DF2, 0.50 (55%) in r²SCAN+rVV10, 0.35 (39%) in optB88-vdW and 0.16 (18%) in RPBE. On average rev-vdW-DF2 put the 7 from the gas 0.56 eV (77%) too low, the 5 splittings on the surface 0.29 eV (31%) too low and the 3 recombinations 0.28 eV (22%) too high. In rev-vdW-DF2, 29 differences between them of over 0.2 eV (0.87 on average) were 58% off, and 86% had the right sign. So rev-vdW-DF2 missed our pass mark (0.2 eV and 25%, with differences under 50% off and 85% right in sign). RPBE met it. Trends between faces are barely tested. No measured case had a halogen, a precursor or a large ligand, or was on Mo or a silicide.", "In all 26 whole reactions that were checked against tabulated enthalpies (of metal halides, carbonyls and RuO₄), all four methods put the way from the gaseous precursor to the film too far uphill, by a mean 1.6 to 1.9 eV a molecule (47% to 57% of the mean size). Their spread doesn't show this error, and how it's shared among the steps is unknown.", "A random 162 steps were searched again on PET-MAD alone, about three times as hard and from another seed. In rev-vdW-DF2 its top was over 0.1 eV lower (about 14% of a typical barrier) in 24, and that much higher in 11. Only 10 of the lower ones were converged saddles that lead to the products, and those were at most 0.5 eV lower.", "As a test of the program alone, VASP made r²SCAN+rVV10 single points on the same structures for 1099 steps of smaller fragments without spin. Its barriers differed from our DFT code's by a mean 0.004 eV (0.6% of their mean size), and by at most 0.03."], "outcome": "The top is a saddle that was converged on DFT's forces, with a negative curvature along its mode. DFT relaxations from its two sides gave the structures before and after it. Those could stop at 0.05 eV/Å, so either may be a shelf and no true minimum.", "top_above_the_reactants_eV": {"rev-vdW-DF2": 0.83, "r²SCAN+rVV10": 0.69, "optB88-vdW": 0.77, "RPBE": 0.77, "range": "0.14 eV, 18% of their mean size (0.14 eV without RPBE)"}, "reaction_energy_eV": {"rev-vdW-DF2": 0.4, "r²SCAN+rVV10": 0.28, "optB88-vdW": 0.31, "RPBE": 0.17, "range": "0.23 eV, 79% of their mean size (0.12 eV without RPBE)", "signs": "agree"}, "rates": {"about": "By transition-state theory, at kT/h over the highest in free energy of the top and the two sides, with no tunnelling, diffusion or count of equivalent paths. Where two fragments meet, a constant is per site, and is to be multiplied by both coverages. The adsorbate's atoms vibrate harmonically on a rigid slab, with imaginary modes and those under 50 cm⁻¹ raised to that, which understates the entropy of what is loosely bound.", "°C": [200, 300, 400], "forward": {"rev-vdW-DF2_zero_point_change_to_the_top_eV": -0.01, "rev-vdW-DF2_prefactor_over_the_top_at_300_°C_per_s": "5.0e+12", "log10_rate_constant_per_s": {"rev-vdW-DF2": [3.9, 5.5, 6.6], "r²SCAN+rVV10": [5.4, 6.7, 7.6], "optB88-vdW": [4.6, 6.0, 7.0], "RPBE": [4.6, 6.0, 7.0], "range": [1.5, 1.2, 1.0], "range_without_RPBE": [1.5, 1.2, 1.0]}}, "backward": {"rev-vdW-DF2_zero_point_change_to_the_top_eV": 0.0, "rev-vdW-DF2_prefactor_over_the_top_at_300_°C_per_s": "1.1e+12", "log10_rate_constant_per_s": {"rev-vdW-DF2": [7.4, 8.2, 8.8], "r²SCAN+rVV10": [7.5, 8.3, 8.9], "optB88-vdW": [7.2, 8.0, 8.6], "RPBE": [5.6, 6.7, 7.5], "range": [1.9, 1.6, 1.4], "range_without_RPBE": [0.3, 0.3, 0.3]}}}, "in_rev-vdW-DF2": {"apart": {"HfCpNCl*": "Hf to 4 Hf and 1 N; Cl to 1 Hf; N to 1 Hf", "HfCpN*": "Hf to 4 Hf and 1 N; C to 1 Hf; N to 1 Hf", "Cl*": "Cl to 1 Hf"}, "along_the_path": {"before": {"eV_against_the_top_on_the_structures_mesh": -0.79, "parting_Hf1–Cl12_Å": 2.51, "bonded": "Hf to 4 Hf and 1 N; Cl to 1 Hf; N to 1 Hf"}, "top": {"eV_against_the_top_on_the_structures_mesh": 0.0, "parting_Hf1–Cl12_Å": 3.44, "bonded": "Hf to 4 Hf and 1 N; C to 1 Hf; Cl to 2 Hf; N to 1 Hf"}, "after": {"eV_against_the_top_on_the_structures_mesh": -0.29, "parting_Hf1–Cl12_Å": 4.92, "bonded": "Hf to 4 Hf and 1 N; C to 1 Hf; Cl to 1 Hf; N to 1 Hf"}}, "at_the_top": {"bonds_to_the_slab_Å": {"Hf1–N(s)": [2.18], "Hf1–Hf(s)": [3.0, 3.19, 3.29, 3.32], "C10–Hf(s)": [2.83], "Cl12–Hf(s)": [2.63, 3.03], "N13–Hf(s)": [1.96]}, "own_bonds_Å": {"Hf1–C2": 2.6, "Hf1–C4": 2.5, "C2–C4": 1.41, "Hf1–C6": 2.51, "C4–C6": 1.43, "Hf1–C8": 2.61, "C6–C8": 1.41, "Hf1–C10": 2.67, "C2–C10": 1.43, "C8–C10": 1.43, "Hf1–N13": 1.92}, "bader_charge_e": -1.15, "bader_charges_e": {"Hf1": 1.66, "C2": -0.14, "C4": -0.16, "C6": -0.17, "C8": -0.14, "C10": -0.27, "Cl12": -0.74, "N13": -1.44}, "work_function_eV": {"clean": 2.87, "with_it": 3.73}, "d_band_centre_of_the_bonded_atoms_when_clean_eV": 1.44, "moment_of_the_cell_μB": 0.87, "largest_move_of_a_slab_atom_Å": 0.38, "wavenumbers_cm-1": "65i 54 69 78 81 110 117 134 193 218 220 265 270 594 598 629 722 753 758 767 822 827 862 864 990 991 1042 1051 1106 1235 1339 1346 1405 1418 3018 3125 3133 3140 3147", "structure_Å": "Hf1 0.00 0.00 2.20; C2 2.33 0.15 3.34; H3 3.00 0.97 3.10; C4 1.31 0.18 4.32; H5 1.04 1.03 4.94; C6 0.68 -1.11 4.34; H7 -0.14 -1.41 4.99; C8 1.31 -1.93 3.38; H9 1.08 -2.97 3.17; C10 2.34 -1.15 2.75; H11 3.16 -1.56 2.15; Cl12 0.85 3.33 2.33; N13 -1.72 0.84 2.15; Hf(s) -0.90 -2.07 -0.05; Hf(s) 1.17 2.16 0.00; Hf(s) -1.98 1.08 0.22; Hf(s) 2.22 -1.00 -0.07; N(s) 0.15 0.04 0.03; Hf(s) 0.15 5.07 -0.06"}}, "run_times": ["a search for a fragment's poses with the learned potential PET-MAD (93 atoms): 676 s on 16 vCPUs (AMD EPYC).", "a search for a step's saddles with the learned potential PET-MAD (93 atoms): 1,518 s on 16 vCPUs (Intel Xeon).", "rev-vdW-DF2 search for a saddle and its ends in our DFT code, with the learned potential PET-MAD choosing the steps, 2 runs (93 atoms): 2,866 to 4,636 s each on 16 vCPUs (AMD EPYC, Intel Xeon).", "rev-vdW-DF2 relaxation of a slab in our DFT code (80 atoms): 41 s on 16 vCPUs (AMD EPYC).", "rev-vdW-DF2 single point on a slab in our DFT code, with a search for lower electronic states, 3 runs (80 to 93 atoms): 50 to 1,006 s each on 16 vCPUs (AMD EPYC, Intel Xeon).", "r²SCAN+rVV10 single point on a slab in our DFT code, with a search for lower electronic states, 2 runs (80 to 93 atoms): 185 to 1,389 s each on 16 vCPUs (AMD EPYC, Intel Xeon).", "optB88-vdW single point on a slab in our DFT code, with a search for lower electronic states, 2 runs (80 to 93 atoms): 68 to 1,285 s each on 16 vCPUs (AMD EPYC, Intel Xeon).", "RPBE single point on a slab in our DFT code, with a search for lower electronic states, 2 runs (80 to 93 atoms): 60 to 521 s each on 16 vCPUs (AMD EPYC).", "searches for saddles and their ends with a learned potential, and not DFT (93 atoms): 22 s on one shared H100.", "rev-vdW-DF2 force constants of an adsorbate by finite differences in our DFT code, 3 runs (93 atoms): 780 to 1,026 s each on 16 vCPUs (AMD EPYC)."]}